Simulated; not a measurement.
{"formula": "Pb2ZrTiO6", "space_group": "I4mm", "property": "phonon spectrum", "method": {"name": "harmonic phonons by finite displacements in r²SCAN", "program": "Our DFT code for the forces and phonopy 4.13 for the interpolation, with our own scripts for the force constants and sums", "known_error": "In our tests of r²SCAN, 11 of 136 crystals with a measured structure had an imaginary mode, and in 7 crystals whose lowest mode was at 20i to 73i cm⁻¹, VASP's lay within 9 cm⁻¹ of it."}, "notes": ["The LO–TO splitting is from Born charges and ε∞ found by perturbation theory in our DFT code with r²SCAN.", "The zone's boundary is listed only where a wave doubles the cell.", "A negative frequency is an imaginary one.", "Wavevectors q are in the reciprocal axes of the conventional cell.", "The vibrations are calculated without spin–orbit coupling, which can shift them with such heavy atoms.", "The remaining notes are on the crystal's structure and ground state.", "The gap in r²SCAN is typically 20 to 30% too narrow, by our tests."], "caution": "Some of these results are doubtful; see the notes after them.", "structure": {"cell": {"a": 5.679, "c": 8.428}, "sites": [["Pb", "4b", 0, 0.5, 0], ["Zr", "2a", 0, 0, 0.2235], ["Ti", "2a", 0, 0, 0.7208], ["O", "2a", 0, 0, 0.4527], ["O", "2a", 0, 0, 0.9351], ["O", "8c", 0.2427, 0.2427, 0.6829]], "relaxed_in": "r²SCAN", "starting_structure": "an ordered model of a disordered alloy, made by putting other elements into a structure from the Materials Project or the Crystallography Open Database and relaxing it with the learned potential PET-OMat"}, "values": {"has_imaginary_modes": null, "highest_frequency_cm-1": 809, "optical_frequencies_at_gamma_cm-1": [-12, -12, 56, 56, 67, 89, 116, 116, 144, 208, 208, 213, 250, 250, 277, 331, 331, 331, 360, 360, 391, 504, 513, 513, 592, 615, 809], "frequencies_at_zone_boundary_cm-1": {"q = (0, 0, 1)": [21, 21, 37, 37, 73, 75, 102, 136, 136, 182, 201, 201, 206, 206, 223, 256, 256, 288, 301, 301, 370, 370, 440, 454, 506, 506, 512, 569, 764, 784], "q = (1/2, 0, 1/2)": [21, 44, 48, 57, 70, 72, 129, 137, 149, 149, 185, 209, 214, 234, 245, 246, 290, 294, 311, 330, 338, 339, 411, 427, 497, 522, 585, 595, 764, 768], "q = (1/2, 1/2, 0)": [38, 51, 52, 64, 67, 70, 99, 124, 156, 157, 208, 220, 242, 250, 251, 270, 271, 285, 315, 324, 341, 377, 417, 465, 488, 496, 567, 595, 703, 783]}, "dispersion_cm-1": {"(ζ, 0, 0)": {"ζ = 0": [-12, 0, 0, 0, 42, 56, 67, 89, 111, 116, 117, 144, 208, 213, 250, 250, 277, 323, 331, 331, 348, 360, 391, 421, 504, 513, 592, 615, 675, 809], "ζ = 1/2*": [21, 44, 46, 66, 72, 76, 120, 146, 163, 163, 173, 203, 218, 228, 253, 256, 283, 296, 310, 325, 341, 361, 382, 447, 497, 522, 580, 593, 726, 800], "ζ = 1": [21, 21, 37, 37, 73, 75, 102, 136, 136, 182, 201, 201, 206, 206, 223, 256, 256, 288, 301, 301, 370, 370, 440, 454, 506, 506, 512, 569, 764, 784]}, "(ζ, ζ, 0)": {"ζ = 0": [-12, 0, 0, 0, 42, 56, 67, 89, 111, 116, 117, 144, 208, 213, 250, 250, 277, 323, 331, 331, 348, 360, 391, 421, 504, 513, 592, 615, 675, 809], "ζ = 1/4*": [28, 45, 48, 60, 79, 80, 87, 101, 140, 161, 174, 188, 220, 225, 243, 268, 268, 285, 321, 333, 333, 376, 396, 441, 503, 509, 582, 606, 698, 803], "ζ = 1/2": [38, 51, 52, 64, 67, 70, 99, 124, 156, 157, 208, 220, 242, 250, 251, 270, 271, 285, 315, 324, 341, 377, 417, 465, 488, 496, 567, 595, 703, 783]}, "(0, 0, ζ)": {"ζ = 0": [-12, -12, 0, 0, 0, 56, 56, 67, 89, 116, 116, 165, 208, 208, 232, 250, 250, 277, 331, 331, 360, 360, 391, 437, 504, 513, 513, 614, 743, 809], "ζ = 1/2*": [12, 12, 37, 37, 70, 75, 82, 98, 98, 159, 159, 170, 208, 208, 213, 255, 255, 283, 315, 315, 366, 366, 416, 444, 508, 510, 510, 600, 765, 785], "ζ = 1": [21, 21, 37, 37, 73, 75, 102, 136, 136, 182, 201, 201, 206, 206, 223, 256, 256, 288, 301, 301, 370, 370, 440, 454, 506, 506, 512, 569, 764, 784]}}, "density_of_states": {"bin_width_cm-1": 50, "percent_of_modes": [10, 11, 8, 9, 12, 10, 11, 4, 5, 3, 5, 5, 1, 0, 2, 4, 0], "percent_imaginary": 0.1}, "mean_frequency_cm-1": null, "zero_point_energy_meV_per_atom": null, "vibrational_entropy_J_per_K_mol_atoms": null, "isochoric_heat_capacity_J_per_K_mol_atoms": null}, "ground_state": {"method": "r²SCAN", "program": "our DFT code", "energy_above_hull_meV_per_atom": 31, "magnetic_order": "none"}, "notes_on_the_results": {"notes": ["The force constants are from frozen waves at 4 distinct wavevectors, on a superlattice that is at least 11 Å across. One more wave was calculated, where the interpolation was imaginary.", "It isn't settled whether any mode is imaginary. The lowest calculated mode is 12i cm⁻¹ at Γ. That mode's stiffness is within the calculation's noise of zero. It has 56% of its kinetic energy on Pb and 35% on O, and moves the atoms mostly perpendicular to c. O moves furthest.", "The optical frequencies at Γ are without the shift of the longitudinal modes, which takes none above the highest.", "The sums over the modes don't count as values, since they need every mode to be real, which is in doubt. With every imaginary mode, which is 0.1% of all, taken as a real one of the same size, the sums over the zone give a mean frequency of 288 cm⁻¹, a zero-point energy of 53.6 meV per atom, and at 298 K an entropy of 27.2 and a heat capacity of 20.5 J/(K·mol of atoms). The lowest gap in the spectrum runs from 465 to 488 cm⁻¹.", "The dispersion's lines are in the reciprocal axes of the conventional cell, and run from Γ up to the wave that doubles the primitive cell. A point with * is interpolated, which is least sure for the lowest branches, and can make a real mode imaginary. At ζ = 0 the longitudinal modes have their shift for that direction. Here the interpolation may well make the lowest modes too soft.", "The remaining notes are on the crystal's structure and ground state.", "Another structure of this formula, one from the Materials Project in space group P4mm, lies 10 meV per atom below the crystal."]}, "run_times": {"this_property": ["Our DFT code, r²SCAN single point, 16 runs (10 atoms): from 11 s to 21 s (both of those: 128 k-points) on 4 vCPUs (AMD EPYC), summing to 4.9 min.", "Our DFT code, r²SCAN single point, 54 runs: from 7 s (20 atoms, 64 k-points) to 88 s (80 atoms, 25 k-points) on 16 vCPUs (AMD EPYC), summing to 29 min.", "Our DFT code, r²SCAN DFPT permittivity and Born charges with their ground state (10 atoms, 75 k-points, 75-point k-mesh for the density and further k-points of its own for the field's response): 12 s on 4 vCPUs (AMD EPYC).", "phonopy, phonon spectrum and thermal properties from given force constants (10 atoms): 3 s on 4 vCPUs (AMD EPYC).", "phonopy, phonon density of states from given force constants (10 atoms): 2 s on 4 vCPUs (AMD EPYC).", "phonopy, phonon dispersion from given force constants (10 atoms): 1 s on 4 vCPUs (AMD EPYC).", "Together these used 8.1 vCPU-hours."]}}